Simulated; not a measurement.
{"formula": "RbMn3O8", "space_group": "C2/m", "property": "magnetic ground state among collinear orders", "method": {"name": "r²SCAN+U (U = 1.7 eV on Mn)", "program": "dft", "known_error": "On oxides and halides with a U in our tests, it told rightly whether a magnet has a net moment or is an antiferromagnet in 158 of 184, missed measured ordered moments by 0.3 μB on average, and gave an order to 10 of 11 that really have none. Its competing phases and elements may have used any of our builds. Put on one zero, their energies agreed within 0.13 meV per atom in nine of ten, but about one magnetic run in fifty ended in another state."}, "notes": ["The moments are spins alone, and a site's is that within a sphere whose radius is about 0.4 of its atom's shortest bond.", "A label such as Mn1 counts that element's sites, in the structure's order.", "In our tests on oxides, the gap in r²SCAN with a U missed measured ones by 0.5 eV on average, and was about as often too wide as too narrow."], "caution": "Some of these results are doubtful; see the notes after them.", "values": {"magnetic_order": "antiferromagnetic", "kind_of_order_is_decided_in_this_method": false, "net_moment_μB_per_formula_unit": 0.0, "site_moments_μB": {"Mn1": [2.78, -2.78], "Mn2": [1.23, -1.23, 1.2, -1.2], "O1": [0.11, -0.11, 0.07, -0.07], "O3": [0.07, -0.07]}, "list_of_orders": [{"order": "parallel spins", "energy_meV_per_magnetic_atom": 0}, {"order": "spins opposed in none of the Mn1–Mn2 pairs at 3.29 Å and all of the Mn2–Mn2 pairs at 5.03 Å", "energy_meV_per_magnetic_atom": 1.0}, {"order": "the ground state's order (spins opposed in 1/6 of the Mn1–Mn2 pairs at 3.29 Å and half of the Mn2–Mn2 pairs at 5.03 Å)", "energy_meV_per_magnetic_atom": 4.2}, {"order": "spins opposed in all of the Mn1–Mn2 pairs at 3.29 Å and none of the Mn2–Mn2 pairs at 5.03 Å", "energy_meV_per_magnetic_atom": 62}]}, "structure": {"cell": {"a": 8.045, "b": 5.423, "c": 8.048, "beta": 99.07}, "sites": [["Rb", "2a", 0, 0, 0], ["Mn", "2c", 0, 0, 0.5], ["Mn", "4i", 0.3921, 0, 0.6912], ["O", "4i", 0.2355, 0, 0.5257], ["O", "4i", 0.3244, 0, 0.8675], ["O", "8j", -0.0078, 0.2458, 0.3267]], "relaxed_in": "r²SCAN+U (U = 1.7 eV on Mn)", "starting_structure": "a guess, made by putting other elements into another crystal's structure, and relaxing or resizing it with learned potentials"}, "ground_state": {"method": "r²SCAN+U", "program": "dft", "energy_above_hull_meV_per_atom": 218}, "notes_on_the_results": {"notes": ["By their coarse meshes of k-points, the list's energies can be several meV off.", "The magnetic order is undecided, since the lowest states are too close to rank with confidence. One of them has a net moment of 6.0 μB per formula unit, and the values are for another. Spins are opposed in half of the Mn1–Mn2 pairs at 3.28 Å and in none at 3.30 Å.", "This is the lowest state found from 20 collinear starts. The list's distances and energies, per Mn, are from rougher runs with fewer k-points, on the structure relaxed from parallel spins. With the two compared states relaxed and with the full k-points, this state lies 3.4 meV per Mn below parallel spins. The list leaves out further states, from +19.3 up.", "In its magnetic order, a distortion shifts atoms by up to 0.04 Å, which is averaged out in the structure that is given. Before that averaging, Mn1 has 6 O at 1.85 to 1.94 Å.", "The electrons with a U may settle in several states, and this is the lowest that a search found in this cell."]}}